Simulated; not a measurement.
{"formula": "SrCaZnSbP", "space_group": "Cmc2_1", "property": "lattice thermal conductivity", "of": {"temperature_K": 600}, "method": {"name": "the phonons' Boltzmann equation with three-phonon, four-phonon and isotope scattering, and wave-like tunnelling between branches, on forces from r²SCAN+rVV10", "program": "The DFT code, phono3py 4.13 and FourPhonon 1.3, with our own scripts for the force constants", "known_error": "In our test of r²SCAN near 300 K on 7 crystals with such strongly damped phonons, it was typically a factor of 1.4 from the measured value, and mostly too low."}, "notes": ["Sr and Ca are ordered here on sites with like surroundings, over which a real sample may mix them at random. The conductivity is the ordered model's. Scattering by disorder is left out, so the disordered alloy's may be several times lower, above all where it mixes unlike masses.", "The conductivity is a mean over directions, for the perfect lattice as it is at 0 K, whether or not that survives to this temperature.", "The force constants were fitted to the forces in 142 randomly displaced supercells, with Born charges found by perturbation theory with r²SCAN.", "The strongest bonds set the cubic forces' share, which says little of a loosely held atom.", "The carriers' medians are weighted by the heat that each mode carries, and that of the free path needn't be the product of the other two. These medians follow whichever modes still carry the heat, so more scattering can raise them.", "The carriers' speed along a direction is only its part that way, and the figures that name no direction are of the mean.", "Branches are counted from the lowest at each wavevector.", "The phonons' mesh has 918 wavevectors, and a listed mode's share of the heat is that of all its equivalent wavevectors together. The modes nearest Γ also stand for the longer waves that the mesh misses, so their shares, and those of the lowest frequencies, depend on the mesh. The four-phonon rates are sampled at random, so the lifetime and share of a mode that is scattered mostly that way can be far off.", "Tunnelling between branches is in the conductivity, and is left out of the shares of the heat and of the medians.", "Wavevectors q are in the reciprocal axes of the conventional cell. After ≡ comes the shortest equivalent one.", "The values leave out spin–orbit coupling."], "caution": "Some of these results are doubtful; see the notes after them.", "structure": {"cell": {"a": 4.272, "b": 17.81, "c": 7.123}, "sites": [["Sr", "4a", 0, 0.0093, 0], ["Ca", "4a", 0, 0.1915, 0.2372], ["Zn", "4a", 0, 0.3642, 0.0627], ["Sb", "4a", 0, 0.1708, 0.7522], ["P", "4a", 0, 0.4225, 0.7712]], "relaxed_in": "r²SCAN+rVV10", "starting_structure": "a calculated one from the Open Quantum Materials Database"}, "values": {"conductivity_W_per_m_K": 0.92, "conductivity_by_axis_W_per_m_K": {"a": 1.3, "b": 0.65, "c": 0.75}, "isotopically_pure_conductivity_W_per_m_K": 0.92, "conductivity_in_100_nm_grains_W_per_m_K": 0.76, "conductivity_by_axis_within_one_100_nm_grain_W_per_m_K": {"a": 1.1, "b": 0.52, "c": 0.63}, "frequency_below_which_heat_is_carried_in_100_nm_grains_cm-1": {"50%": 47, "90%": 148}, "percent_of_heat_by_the_lowest_three_branches_in_100_nm_grains": 60, "lattice_thermal_diffusivity_mm2_per_s": 0.61, "isochoric_heat_capacity_MJ_per_m3_K": 1.51, "heat_carriers": {"median_free_path_nm": 11, "median_speed_km_per_s": 2.3, "median_lifetime_ps": 4.9, "percent_of_heat_capacity_that_carries_half_the_heat": 0.68}, "heat_carriers_along_the_best_direction": {"median_speed_km_per_s": 1.5, "median_lifetime_ps": 3.4, "percent_of_heat_capacity_that_carries_half_the_heat": 0.87}, "heat_carriers_along_the_worst_direction": {"median_speed_km_per_s": 1.9, "median_lifetime_ps": 9.8, "percent_of_heat_capacity_that_carries_half_the_heat": 0.11}, "frequency_below_which_heat_is_carried_cm-1": {"50%": 38, "90%": 130}, "percent_of_heat_by_frequency_cm-1": {"0 to 20": 15, "20 to 40": 39, "40 to 60": 14, "60 to 80": 10, "80 to 100": 6, "100 to 120": 5, "120 to 140": 3, "140 to 160": 2, "160 to 180": 1, "180 to 200": 2, "over 200": 5}, "percent_of_heat_by_branch": {"1": 22, "2": 23, "3": 22, "4": 3, "5": 4, "6": 3, "7 to 30": 22}, "modes_that_carry_the_most_heat": [{"branch": 3, "at": "q = (1/17, 0, 0)", "equivalent_wavevectors": 2, "frequency_cm-1": 24, "speed_km_per_s": 5.1, "lifetime_ps": 26, "percent_of_heat": 4.3}, {"branch": 3, "at": "q = (0, 1/3, 0)", "equivalent_wavevectors": 2, "frequency_cm-1": 28, "speed_km_per_s": 4.3, "lifetime_ps": 14, "percent_of_heat": 2.5}, {"branch": 3, "at": "q = (1/17, 0, 1/9)", "equivalent_wavevectors": 4, "frequency_cm-1": 31, "speed_km_per_s": 4.5, "lifetime_ps": 8.9, "percent_of_heat": 2.4}, {"branch": 2, "at": "q = (1/17, 1/3, 1/9)", "equivalent_wavevectors": 8, "frequency_cm-1": 26, "speed_km_per_s": 2.6, "lifetime_ps": 14, "percent_of_heat": 2.3}, {"branch": 1, "at": "q = (1/17, 0, 0)", "equivalent_wavevectors": 2, "frequency_cm-1": 12, "speed_km_per_s": 2.6, "lifetime_ps": 53, "percent_of_heat": 2.3}, {"branch": 2, "at": "q = (0, 0, 1/9)", "equivalent_wavevectors": 2, "frequency_cm-1": 14, "speed_km_per_s": 2.6, "lifetime_ps": 44, "percent_of_heat": 2.3}, {"branch": 3, "at": "q = (1/17, 1/3, 0)", "equivalent_wavevectors": 4, "frequency_cm-1": 35, "speed_km_per_s": 4.3, "lifetime_ps": 7.8, "percent_of_heat": 2.1}, {"branch": 3, "at": "q = (1/17, 1/3, 1/9)", "equivalent_wavevectors": 8, "frequency_cm-1": 39, "speed_km_per_s": 3.8, "lifetime_ps": 5.8, "percent_of_heat": 2.1}], "heat_capacity_weighted_anharmonic_linewidth_percent_of_frequency": 4.9, "cubic_forces_at_classical_thermal_displacements_percent_of_harmonic": 27, "four_phonon_percent_of_heat_carrying_phonons_scattering": 16, "tunnelling_percent_of_conductivity": 17}, "ground_state": {"method": "r²SCAN+rVV10", "program": "dft", "energy_above_hull_meV_per_atom": 55, "magnetic_order": "none"}, "notes_on_the_results": {"notes": ["The conductivity would be 18% higher without four-phonon scattering, and 1% lower in the relaxation-time approximation.", "Our own correction for the longest sound waves, which phono3py's mesh samples poorly, gives 12% of the conductivity.", "The grains' walls are taken to scatter every phonon. The conductivity in grains includes 0.15 W/(m K) of tunnelling, which was calculated again with the walls' scattering added to the modes' widths. The values by axis within one grain include tunnelling.", "Tunnelling isn't calculated again for the mean values without four-phonon scattering and with one isotope of each element, but is held at 0.15 W/(m K).", "By the fitted force constants, the lowest optical mode at Γ is 54 cm⁻¹, moving the atoms mostly along c, with 46% of its kinetic energy on Zn, 35% on Sb and 13% on Ca; and the lowest mode of the waves that double the cell, at the zone-boundary point q = (1, 0, 0) ≡ (0, 1, 0), is 33 cm⁻¹, moving the atoms mostly along c, with 32% of its kinetic energy on Zn, 28% on Sb, 21% on Sr and 11% on Ca. Under 40 cm⁻¹ the fit can be off by tens of cm⁻¹, and can hide a weak instability. A mode can be low because its atoms are heavy, so these shares needn't show which atom is held most loosely.", "At 600 K its phonons are strongly damped. Heat then also shifts their frequencies, which is left out, and can change the value by a third or more.", "A separate calculation of its harmonic spectrum, by frozen waves, found no imaginary mode at its own wavevectors.", "The remaining notes are on the crystal's structure and ground state.", "In r²SCAN+rVV10, a gap as narrow as this crystal's is often half the real one, or less."]}, "run_times": {"this_property": ["Drawing of randomly displaced supercells: 1 s on 4 vCPUs (AMD EPYC).", "r²SCAN+rVV10 single point, 146 runs: from 12 s (30 atoms, 24 k-points) to 2.2 min (50 atoms, 40 k-points) on 16 vCPUs, summing to 99 min.", "r²SCAN DFPT permittivity and Born charges with their ground state (10 atoms, 120 k-points, 720-point k-mesh for the density and further k-points of its own for the field's response): 5.7 min on 16 vCPUs (Intel Xeon).", "phono3py and FourPhonon, phonon Boltzmann transport with three-phonon scattering and randomly sampled four-phonon processes, after a fit of force constants to given forces (10 atoms, 918 three-phonon q-points): 3.5 min on 16 vCPUs (Intel Xeon).", "Together these used 29 vCPU-hours."]}}